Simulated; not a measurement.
{"film": "amorphous TiO₂", "guest": "Pb", "method": "Plane-wave PAW DFT in our DFT code, at Γ, in fixed periodic cells with one added atom of the guest. Many starts were proposed by a learned potential, and r²SCAN found every structure here, with a cutoff of 330 eV, coarse grids and a held total spin. Energies are single points at those structures, with a free spin and the program's search for lower electronic states, in r²SCAN, r²SCAN+rVV10 and PBEsol at 570 eV, and in HSE06 and DD-PBE0 at 510 eV. (The cutoffs are smooth, and the program's warnings quote their upper ends, 10% higher.) Another method may prefer another site, spin or path than r²SCAN's. DD-PBE0 is PBE0 with 1/ε∞ of exact exchange, here 0.18. A full shell with a wide gap was tested for a magnetic state only in r²SCAN. There is no spin–orbit coupling, and no thermal or zero-point term. A cell's highest filled and lowest empty Kohn–Sham levels are given where they lie at the guest, shifted for its images, which can put them outside the gap.", "cells": "The film is modelled by 6 periodic cells, with no surface, which were chosen from 8 for a low energy and a wide gap. First the learned potential PET-MAD-S 1.6 quenched them from the melt at a median rate of about 50 K/ps, with springs to keep hot anions from pairing. r²SCAN, in an earlier build of our DFT code, then aged each by keeping whichever of over 100 local disturbances lowered it, and r²SCAN+rVV10 relaxed it to zero stress. This record uses 3 of them.", "check_against_measurements": "We found no measured energy of solution or charge level to check these against. Ten ions' bonds in silica, two silicate glasses and As₂Se₃ were a mean of 3.7% from those in X-ray absorption, and mostly too long, which missed our mark of 3%. The measured ions have compensating charges nearby, which these lack, and six are in a glass of another composition.", "known_errors": "Cells scatter by a median 0.14 eV, and in 10 trials another seed's first search moved the stablest energy by a mean of 0.15 eV (each about 6% of a typical one), and at worst by 0.65 eV. In cells four times as large, 9 energies at charge +1 moved by a mean of 0.02 eV (about 1%), 16 at +2 by 0.10 eV (2%), and 10 at higher charges by 0.25 eV (5%), and at worst by 0.53 eV. About a tenth of charged sites have a potential that is centred away from the guest, and can be further off. VASP's r²SCAN, at the same structures, differed from 21 energies of solution by a mean of 0.04 eV (1.5%). A search twice as hard found a site over 0.1 eV lower for 16 of 81 charges, and ended that much higher for 3. Real films have rarer and deeper sites, and other defects, than a few small cells do, and their density may differ.", "film_alone": {"atoms_in_a_cell": {"O": 72, "Ti": 36}, "density_g_per_cm3": 3.83, "r²SCAN_permittivity_at_Γ_as_a_median_of_three_cells": {"static": 33.0, "optical": 5.44}, "gap_at_Γ_eV": {"r²SCAN": 3.01, "r²SCAN+rVV10": 3.01, "PBEsol": 2.63, "HSE06": 4.2, "DD-PBE0": 4.3}}, "definitions": "An energy of solution is that of moving one atom from its own crystal (fcc Pb, relaxed in each semilocal method on a dense mesh), or from the vacuum, to the lowest site found in a cell. Any electrons go to or from the middle of that method's gap. A real contact sets another Fermi level, and each eV higher adds the charge × 1 eV, so a negative energy needn't mean that the metal dissolves. A charge is the whole cell's, and needn't be the guest's oxidation state. Its images are corrected by Kumagai and Oba's scheme. Charges from 0 to +4 were tried. A learned potential relaxed over 100 starts in a cell, in its voids and its bonds, and at each charge r²SCAN relaxed the lowest few and some others. In cell 1 r²SCAN also started from low sites found there for Bi, Au and Rh. In cell 2 r²SCAN also started from low sites found there for Y, Ca and Ag. In cell 3 r²SCAN also started from low sites found there for Bi, Sn and Sc. The guest replaces no atom, so a slow reaction with the film could end lower. A charge has values only if r²SCAN leaves no loose electron, hole or spin in the film in at least half of the cells, though the film's own bonds may take up or give a pair of electrons. A level under 0 or over the gap lies in a band. Two of the film's atoms count as bonded up to 0.33 Å over their covalent radii's sum, unless both are Si, Ge, B or P and they share two or more N, O or C neighbours. A bond is listed as broken or made only if their distance also changes by over 0.5 Å, and a metal's contacts with metals, Si or Ge aren't listed.", "stablest_charge_at_mid-gap": {"r²SCAN": "+2", "r²SCAN+rVV10": "+2", "PBEsol": "+2", "HSE06": "+2", "DD-PBE0": "+2"}, "its_mean_energy_of_solution_eV": {"from_its_crystal": {"r²SCAN": -2.74, "r²SCAN+rVV10": -2.97, "PBEsol": -2.5}, "from_the_free_atom": {"r²SCAN": -5.55, "r²SCAN+rVV10": -6.07, "PBEsol": -5.85, "HSE06": -5.58, "DD-PBE0": -5.41}}, "references'_moments_μB": {"the_free_atom": 2.0}, "mean_charge_levels_over_the_valence_edge_eV": {"r²SCAN": {"+4/+2": 0.65}, "r²SCAN+rVV10": {"+4/+2": 0.66}, "PBEsol": {"+4/+2": 0.44}, "HSE06": {"+4/+2": 1.22}, "DD-PBE0": {"+4/+2": 1.26}}, "methods_agree_on": {"the_stablest_charge": true, "the_sign_from_its_crystal": true, "the_sign_from_the_free_atom": true}, "by_charge": {"+2": {"mean_from_its_crystal_eV": {"r²SCAN": -2.74, "r²SCAN+rVV10": -2.97, "PBEsol": -2.5}, "mean_from_the_free_atom_eV": {"r²SCAN": -5.55, "r²SCAN+rVV10": -6.07, "PBEsol": -5.85, "HSE06": -5.58, "DD-PBE0": -5.41}, "r²SCAN_lowest_sites": {"cell 1": {"from_its_crystal_eV": -2.31, "charge_correction_in_that_eV": 0.18, "film's_bonds_changed": {"broken": {"Ti–O": 4}, "made": {"Ti–O": 3}}, "neighbours_Å": "O 2.35, O 2.36, O 2.42, O 2.43", "guest's_Bader_charge_e": 1.52, "cell's_moment_μB": 0, "highest_filled_level": {"over_the_film's_valence_edge_eV": 0.03, "share_on_the_guest": 0.19}, "atoms_within_3.6_Å_of_the_guest_xyz": "O 1.87 1.42 0.20; O 0.31 -1.30 1.94; O -0.62 2.13 0.96; O -0.84 -0.80 -2.13; O -2.94 0.56 0.51; O 2.59 -0.51 -1.49; O -1.72 2.09 -1.40; O -2.14 -1.11 2.31; O 0.56 0.96 3.20; Ti 0.84 3.20 0.88; Ti -1.73 0.74 -2.91; Ti -2.45 2.52 0.35; O 1.91 -2.96 0.61; O -0.10 1.66 -3.17; Ti -0.48 -0.69 3.49"}, "cell 2": {"from_its_crystal_eV": -3.09, "charge_correction_in_that_eV": 0.09, "film's_bonds_changed": {"broken": {"Ti–O": 14}, "made": {"Ti–O": 13}}, "neighbours_Å": "O 2.36, O 2.50, O 2.50, O 2.64", "guest's_Bader_charge_e": 1.53, "cell's_moment_μB": 0, "atoms_within_3.6_Å_of_the_guest_xyz": "O 1.77 -1.10 -1.12; O 1.28 2.14 0.19; O 2.13 -0.35 1.27; O -1.48 -0.38 -2.15; O -2.60 -1.39 -0.04; O -1.72 0.31 2.58; O -0.45 -2.79 -1.44; Ti 2.74 1.53 1.14; Ti 3.17 -1.24 0.00; O 1.53 1.42 2.75; O 0.77 -1.27 3.13; Ti -2.22 -2.12 -1.72; O -2.20 2.44 -1.36"}, "cell 3": {"from_its_crystal_eV": -2.8, "charge_correction_in_that_eV": 0.16, "film's_bonds_changed": {"broken": {"Ti–O": 11}, "made": {"Ti–O": 12}}, "neighbours_Å": "O 2.34, O 2.45, O 2.49, O 2.51, O 2.55, O 2.66", "guest's_Bader_charge_e": 1.53, "cell's_moment_μB": 0, "highest_filled_level": {"over_the_film's_valence_edge_eV": 0.26, "share_on_the_guest": 0.19}, "atoms_within_3.6_Å_of_the_guest_xyz": "O 1.64 0.07 1.66; O 1.32 1.80 -1.02; O -1.55 -0.53 1.88; O 1.72 -1.67 -0.75; O -1.75 1.76 0.54; O -0.73 -1.42 -2.13; O -1.22 1.15 -2.39; O 0.30 -2.19 2.17; O 1.19 0.05 -2.96; O -3.14 -0.45 -0.57; Ti 1.11 -1.82 -2.52; Ti 0.43 1.95 -2.68; Ti -2.14 1.16 2.30; O -1.35 -3.08 -0.36; Ti -2.38 -0.23 -2.45"}}}, "+3": {"mean_from_its_crystal_eV": {"r²SCAN": -1.62, "r²SCAN+rVV10": -1.86, "PBEsol": -1.34}, "mean_from_the_free_atom_eV": {"r²SCAN": -4.44, "r²SCAN+rVV10": -4.96, "PBEsol": -4.69, "HSE06": -4.45, "DD-PBE0": -4.26}, "r²SCAN_lowest_sites": {"cell 1": {"from_its_crystal_eV": -1.24, "charge_correction_in_that_eV": 0.36, "film's_bonds_changed": {"broken": {"Ti–O": 4}, "made": {"Ti–O": 3}}, "neighbours_Å": "O 2.22, O 2.24, O 2.25, O 2.27", "guest's_Bader_charge_e": 1.77, "cell's_moment_μB": 1.0, "guest's_Hirshfeld_moment_μB": 0.26, "highest_filled_level": {"over_the_film's_valence_edge_eV": 0.16, "share_on_the_guest": 0.26}, "lowest_empty_level": {"over_the_film's_valence_edge_eV": 0.78, "share_on_the_guest": 0.26}, "atoms_within_3.6_Å_of_the_guest_xyz": "O 1.82 1.25 0.21; O 0.31 -1.25 1.83; O -0.64 1.93 0.95; O -0.81 -0.84 -1.94; O -1.75 2.03 -1.39; O -2.95 0.46 0.52; O 2.56 -0.59 -1.55; Ti 0.80 3.14 0.94; O -2.14 -1.19 2.32; O 0.53 0.90 3.26; Ti -1.76 0.71 -2.89; Ti -2.49 2.44 0.36; O -0.11 1.59 -3.14; O 0.62 3.36 -1.00; Ti -0.52 -0.74 3.47"}, "cell 2": {"from_its_crystal_eV": -1.78, "charge_correction_in_that_eV": 0.21, "film's_bonds_changed": {"broken": {"Ti–O": 15}, "made": {"Ti–O": 13}}, "neighbours_Å": "O 2.36, O 2.49, O 2.52, O 2.64", "guest's_Bader_charge_e": 1.55, "cell's_moment_μB": 1.0, "atoms_within_3.6_Å_of_the_guest_xyz": "O 1.76 -1.08 -1.13; O 2.13 -0.32 1.25; O 1.28 2.17 0.18; O -1.48 -0.37 -2.16; O -2.55 -1.47 -0.04; O -1.78 0.33 2.56; O -0.45 -2.81 -1.48; Ti 2.74 1.55 1.12; O 0.72 -1.24 3.07; Ti 3.17 -1.21 -0.03; O 1.51 1.45 2.73; Ti -2.23 -2.11 -1.79; O -2.20 2.46 -1.37"}, "cell 3": {"from_its_crystal_eV": -1.85, "charge_correction_in_that_eV": 0.32, "film's_bonds_changed": {"broken": {"Ti–O": 11}, "made": {"Ti–O": 12}}, "neighbours_Å": "O 2.25, O 2.34, O 2.42, O 2.43, O 2.47, O 2.49", "guest's_Bader_charge_e": 1.77, "cell's_moment_μB": 1.0, "guest's_Hirshfeld_moment_μB": 0.23, "highest_filled_level": {"over_the_film's_valence_edge_eV": 0.31, "share_on_the_guest": 0.24}, "lowest_empty_level": {"over_the_film's_valence_edge_eV": 0.79, "share_on_the_guest": 0.23}, "atoms_within_3.6_Å_of_the_guest_xyz": "O 1.54 0.06 1.64; O 1.22 1.72 -1.01; O -1.53 -0.53 1.80; O 1.65 -1.64 -0.69; O -0.75 -1.37 -1.91; O -1.73 1.71 0.50; O -1.30 1.15 -2.37; O 0.26 -2.22 2.17; O 1.13 0.02 -2.97; Ti 1.08 -1.83 -2.50; O -3.24 -0.46 -0.54; Ti 0.34 1.91 -2.70; Ti -2.17 1.16 2.27; Ti -2.48 -0.22 -2.41; O -1.44 -3.18 -0.33"}}}, "+4": {"mean_from_its_crystal_eV": {"r²SCAN": -1.03, "r²SCAN+rVV10": -1.29, "PBEsol": -0.76}, "mean_from_the_free_atom_eV": {"r²SCAN": -3.85, "r²SCAN+rVV10": -4.39, "PBEsol": -4.1, "HSE06": -3.82, "DD-PBE0": -3.64}, "r²SCAN_lowest_sites": {"cell 1": {"from_its_crystal_eV": -0.77, "charge_correction_in_that_eV": 0.35, "film's_bonds_changed": {"broken": {"Ti–O": 11}, "made": {"Ti–O": 10}}, "neighbours_Å": "O 2.13, O 2.16, O 2.20, O 2.21, O 2.32, O 2.37", "guest's_Bader_charge_e": 2.21, "cell's_moment_μB": 0, "lowest_empty_level": {"over_the_film's_valence_edge_eV": 1.49, "share_on_the_guest": 0.26}, "atoms_within_3.6_Å_of_the_guest_xyz": "O -1.24 -1.23 1.22; O 0.33 2.10 -0.36; O -0.19 -1.04 -1.93; O 1.93 -0.02 -1.09; O 1.03 -2.04 0.41; O 0.17 0.84 2.21; O -2.14 1.64 -0.78; O 2.65 0.00 1.34; Ti 2.90 -1.53 0.00; Ti 1.61 -1.05 -2.70; Ti -0.98 2.74 -1.73; Ti 1.94 0.42 2.95"}, "cell 2": {"from_its_crystal_eV": -0.92, "charge_correction_in_that_eV": 0.68, "film's_bonds_changed": "none", "neighbours_Å": "O 2.07, O 2.10, O 2.21, O 2.24, O 2.26, O 2.38", "guest's_Bader_charge_e": 2.18, "cell's_moment_μB": 0, "lowest_empty_level": {"over_the_film's_valence_edge_eV": 1.86, "share_on_the_guest": 0.24}, "atoms_within_3.6_Å_of_the_guest_xyz": "O -0.42 -0.68 -1.91; O 0.53 0.82 1.85; O 1.20 -1.84 0.15; O -1.64 -0.72 1.35; O -0.11 2.21 -0.42; O 1.84 0.34 -1.48; O 2.92 0.08 0.69; O -1.28 -2.79 -0.65; Ti -0.12 2.90 1.30; Ti 2.94 -1.25 -0.68; O -1.81 2.04 1.81; O -1.89 1.36 -2.33; Ti 1.19 -0.55 -3.03; Ti -1.57 0.44 2.95; Ti 2.38 0.47 2.46; Ti -0.41 2.51 -2.36; Ti 0.41 -3.48 0.19; Ti -2.40 -2.49 0.95"}, "cell 3": {"from_its_crystal_eV": -1.41, "charge_correction_in_that_eV": 0.47, "film's_bonds_changed": {"broken": {"Ti–O": 12}, "made": {"Ti–O": 12}}, "neighbours_Å": "O 2.12, O 2.12, O 2.19, O 2.28, O 2.34, O 2.39", "guest's_Bader_charge_e": 2.17, "cell's_moment_μB": 0, "lowest_empty_level": {"over_the_film's_valence_edge_eV": 1.64, "share_on_the_guest": 0.25}, "atoms_within_3.6_Å_of_the_guest_xyz": "O 1.43 0.01 1.56; O -0.81 -1.13 -1.61; O 1.10 1.57 -1.07; O -1.48 -0.59 1.63; O -1.69 1.57 0.36; O 1.55 -1.68 -0.70; O 0.24 -2.32 2.11; O -1.45 1.19 -2.57; O 1.01 -0.04 -3.06; Ti 0.97 -1.84 -2.50; Ti -2.21 1.09 2.16; Ti 0.24 1.83 -2.80; O -3.37 -0.52 -0.58; Ti -2.55 -0.23 -2.44"}}}}, "charges_with_no_value": {"0": "In r²SCAN an electron lies in the film, away from the guest, in most or all of the cells.", "+1": "In r²SCAN an electron lies in the film, away from the guest, in most or all of the cells."}, "doubts": ["Some of these results are doubtful; see the notes after them."], "notes_on_the_results": {"doubts": ["At charge +2 in cell 2, the film ends 0.10 eV lower in r²SCAN once the guest is taken out again, and that gain isn't counted.", "At charge +3 in cell 2, in r²SCAN, r²SCAN+rVV10 and PBEsol, a hole lies in the film, or in a new bond between its anions.", "At charge +3 in cell 2, in HSE06 and DD-PBE0, much of the spin lies in the film, away from the guest.", "At charge +3 in cell 2, the film ends 0.10 eV lower in r²SCAN once the guest is taken out again, and that gain isn't counted."]}, "run_times": ["the guest's starting places, by geometry alone, 3 runs: 5 to 6 s each on 4 vCPUs (AMD EPYC 9755).", "relaxations with a learned potential, and not DFT, 30 runs (109 atoms): 4 to 23 s each on one shared H100.", "relaxations at each charge, in r²SCAN at the searches' cutoff, in our DFT code, 3 runs (109 atoms): 68 to 90 s each on one H100.", "relaxations at each charge, in r²SCAN at the searches' cutoff, in our DFT code, 12 runs (109 atoms): 130 to 443 s each on 4 vCPUs (AMD EPYC 9755).", "relaxations of the film with the guest taken out, in r²SCAN at the searches' cutoff, in our DFT code, 6 runs (108 atoms): 140 to 365 s each on 4 vCPUs (AMD EPYC 9755).", "single points in r²SCAN, with the search for lower states, in our DFT code, 5 runs (108 atoms): 80 to 276 s each on 8 vCPUs (AMD EPYC 9755).", "single points in r²SCAN, then r²SCAN+rVV10, then PBEsol, with the search for lower states, in our DFT code, 12 runs (108 to 109 atoms): 77 to 654 s each on 8 vCPUs (AMD EPYC, AMD EPYC 9755).", "single points in HSE06, then DD-PBE0, with the search for lower states, in our DFT code, 3 runs (108 atoms): 14 to 15 s each on one H200.", "single points in HSE06, then DD-PBE0, with the search for lower states, in our DFT code, 9 runs (109 atoms): 16 to 43 s each on one H100.", "the free atom in r²SCAN, in our DFT code (1 atoms): 520 s on 8 vCPUs (AMD EPYC).", "the free atom in r²SCAN+rVV10, in our DFT code (1 atoms): 533 s on 8 vCPUs (AMD EPYC).", "the free atom in PBEsol, in our DFT code (1 atoms): 472 s on 8 vCPUs (AMD EPYC).", "the free atom in HSE06, in our DFT code (1 atoms): 110 s on 8 vCPUs (AMD EPYC).", "the free atom in DD-PBE0, in our DFT code (1 atoms): 124 s on 8 vCPUs (AMD EPYC 9755).", "the guest's own crystal, relaxed in r²SCAN, in our DFT code (1 atoms): 16 s on 8 vCPUs (AMD EPYC).", "the guest's own crystal, relaxed in r²SCAN+rVV10, in our DFT code (1 atoms): 16 s on 8 vCPUs (AMD EPYC).", "the guest's own crystal, relaxed in PBEsol, in our DFT code (1 atoms): 12 s on 8 vCPUs (AMD EPYC)."]}